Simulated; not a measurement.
{"formula": "Sr3MoN4", "space_group": "C2/c", "property": "surface energy and band edges", "of": {"face": "(1 1 0)", "terminations": ["Sr (out of SrN), with N (out of 3 N) at 1.14 Å, N at 1.41 Å, N (out of SrN) at 2.31 Å and Sr at 2.60 Å beneath it as cut", "Sr (out of SrN), with N at 1.10 Å, 2 N (out of 3 N) at 1.23 Å, Sr at 1.77 Å, Sr at 2.05 Å, Mo at 2.24 Å, N (out of SrN) at 2.38 Å and SrN at 2.60 Å beneath it as cut"]}, "method": {"name": "r²SCAN on a slab", "program": "dft"}, "notes": ["The cut isn't flat, but goes round some atoms.", "The cut breaks 17.8 Sr–N (2.48 to 3.19 Å) bonds per nm², besides 4.9 Sr–N (3.22 to 3.31 Å) contacts, for the two new faces together.", "The slab's two sides differ, so its energy and stress are their means, and any pair of numbers is in the order of the terminations.", "The slab is bare and stoichiometric. A learned potential (PET-OMat) chose its cut and starting positions, from which r²SCAN relaxed it, with its middle held.", "The remaining notes are on the crystal's structure and ground state.", "The gap in r²SCAN is typically 20 to 30% too narrow, by our tests."], "caution": "Some of these results are doubtful; see the notes after them.", "values": {"mean_surface_energy_J_per_m2": null, "ionisation_energy_eV": null, "electron_affinity_eV": null}, "structure": {"cell": {"a": 17.855, "b": 10.307, "c": 9.899, "beta": 98}, "sites": [["Sr", "4e", 0, 0.0136, 0.25], ["Sr", "8f", 0.0219, 0.3392, 0.588], ["Sr", "8f", 0.1537, 0.2344, 0.0998], ["Sr", "8f", 0.1773, 0.1279, 0.4542], ["Sr", "8f", 0.1859, 0.4651, 0.7983], ["Mo", "4e", 0, 0.3346, 0.25], ["Mo", "8f", 0.1758, 0.1479, 0.7882], ["N", "8f", 0.0505, 0.2224, 0.3776], ["N", "8f", 0.065, 0.4335, 0.1568], ["N", "8f", 0.0978, 0.2536, 0.8359], ["N", "8f", 0.1396, 0.0023, 0.6921], ["N", "8f", 0.2348, 0.2468, 0.684], ["N", "8f", 0.2396, 0.0947, 0.9432]], "relaxed_in": "r²SCAN", "starting_structure": "a measured one from the Crystallography Open Database", "slab": {"atoms": 144, "thickness_A": 26.7, "surface_cell": {"a": 9.9, "b": 10.31, "gamma": 83.1}}}, "ground_state": {"method": "r²SCAN", "program": "dft", "energy_above_hull_meV_per_atom": 0, "magnetic_order": "none"}, "notes_on_the_results": {"notes": ["More than 3.5 Å below the face, neighbouring atoms move 0.6 Å against each other as the slab relaxes, so it may no longer be a piece of this crystal. So its figures are unreliable, and none is given as a value."], "on_the_method": {"known_error": "None applies, since it gives no value."}}, "run_times": {"this_property": ["The learned potential PET-OMat, first guess at the structure, which DFT may not use (48 atoms): 17 s on 4 vCPUs (AMD EPYC).", "The learned potential PET-OMat, screening and relaxations of candidate slabs, 4 runs: from 2.5 min (at most 128 atoms, 1 face) to 19 min (at most 200 atoms, 6 faces) on 16 vCPUs (AMD EPYC), summing to 40 min.", "r²SCAN relaxation in a fixed cell, 8 runs (cell with vacuum): from 59 s (96 atoms, 4 k-points, 5 steps) to 8.0 min (144 atoms, 9 k-points, 9 steps) on 16 vCPUs, summing to 22 min.", "r²SCAN single point, 2 runs (96 atoms, cell with vacuum): 4 s (4 k-points) and 4 s (6 k-points) on one H100 GPU.", "r²SCAN single point, 2 runs (48 atoms): 14 s (12 k-points) and 99 s (18 k-points) on 4 vCPUs (Intel Xeon).", "r²SCAN single point, 13 runs: from 9 s (48 atoms, 18 k-points) to 4.8 min (144 atoms, 9 k-points, cell with vacuum) on 16 vCPUs, summing to 20 min.", "r²SCAN single point with band energies, 5 runs: from 10 s (48 atoms, 18 k-points, bands at 1 k-point) to 11 min (144 atoms, 9 k-points, bands at 14 k-points, cell with vacuum) on 16 vCPUs (Intel Xeon), summing to 30 min.", "r²SCAN single point with band energies (48 atoms, 8 k-points, bands at 1 k-point): 15 s on 4 vCPUs (AMD EPYC).", "HSE06 single point (48 atoms, 15 k-points): 25 s on 32 vCPUs (AMD EPYC).", "HSE06 single point, 3 runs (96 atoms, 4 k-points, cell with vacuum): 2.5 to 4.1 min each on 16 vCPUs, summing to 9.5 min.", "Together these used 33 vCPU-hours and 8 s of an H100.", "These runs were for 4 cuts of its faces together."]}}